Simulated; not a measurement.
{"formula": "MgMnPa2O8", "space_group": "C2", "property": "refractive index and optical absorption", "method": {"name": "r²SCAN by independent particles, moved to HSE06's gap, without excitons, local fields, phonons or spin–orbit coupling", "program": "dft", "known_error": "We have no test on magnets, and in our tests on 54 other crystals with direct gaps over 1.2 eV, it missed the refractive index measured below the gap by 3% on average."}, "notes": ["In a magnet one shift for all transitions is crude, and those within an ion's own shell, which colour many such crystals, are missing. If p, d or f levels of Pa form a band edge, spin–orbit coupling mixes them, which can brighten a weak or forbidden transition, though not one that parity forbids, and can shrink the spread between polarisations. r²SCAN misplaces the f levels of Pa, so the transitions from or to them are unreliable.", "Spin–orbit coupling, which is left out, narrows the band gap by an estimated 0.07 eV, and may move the onsets by as much.", "The onsets share the error of HSE06's gap. In our tests on 44 magnetic insulators of 3d metals, HSE06 missed the measured gap, mostly an edge of absorption, by 0.7 eV on average, and was usually too wide.", "The remaining notes are on the crystal's structure and ground state.", "Few compounds of Pa have been made, so a missing competing phase is likelier than usual.", "r²SCAN can choose the wrong magnetic order, or give one to a crystal that really has none."], "caution": "The crystal's structure or ground state is in some doubt; see the notes after the results.", "values": {"refractive_index_at_long_wavelengths": 2.35, "electronic_permittivity": 5.5, "refractive_index_at_589_nm": 2.47, "refractive_index_at_589_nm_by_polarisation": {"at 12° from c": 2.43, "at 3° from b": 2.43, "at 27° from a": 2.54}, "birefringence_at_long_wavelengths": 0.102, "birefringence_at_589_nm": 0.108, "abbe_number": 14, "onset_of_direct_absorption_at_1_per_μm_eV": 3.18, "onset_above_band_gap_eV": 0.09, "onset_of_direct_absorption_at_10_per_μm_eV": 3.62, "direct_absorption_at_589_nm_per_μm": 0, "efficiency_of_an_ideal_solar_cell_0.5_μm_thick_by_direct_absorption_percent": 2.9}, "structure": {"cell": {"a": 6.667, "b": 10.772, "c": 5.004, "beta": 128.93}, "sites": [["Mg", "2a", 0, 0, 0], ["Mn", "2b", 0, 0.833, 0.5], ["Pa", "2a", 0, 0.5452, 0], ["Pa", "2b", 0, 0.2757, 0.5], ["O", "4c", 0.1509, 0.7081, 0.4148], ["O", "4c", 0.1626, 0.1229, 0.8823], ["O", "4c", 0.2436, 0.9396, 0.494], ["O", "4c", 0.249, 0.8735, 0.9777]], "relaxed_in": "r²SCAN", "starting_structure": "a calculated one from the Alexandria database"}, "ground_state": {"method": "r²SCAN", "program": "dft", "energy_above_hull_meV_per_atom": 48, "magnetic_order": "antiferromagnetic"}, "notes_on_the_results": {"notes": ["Every transition is moved up by 0.96 eV, which makes the least direct gap 3.13 eV, as in HSE06. The band gap in HSE06 is 3.09 eV, and without phonons nothing is absorbed between the two.", "The transition across r²SCAN's least direct gap is weak: its Kane energy 2|p|²/m is 0.01 eV, as a mean over polarisations. The first transition at that point whose mean Kane energy is 1 eV or more lies 2.96 eV higher.", "Some polarisation reaches 1 per μm at 3.16 eV, and at 3.30 eV all of them do, a spread of 0.15 eV. The first polarisation lies at 11° from c and the last along b, 86° apart.", "Up to 10 eV, the mean ε₂, smoothed by 0.1 eV, has a peak of 7.1 at 5.1 eV.", "Sunlight (AM1.5G) offers 1.4 mA/cm² above the band gap of 3.09 eV, of which a film 500 nm thick on a mirror, with no reflection at its front, absorbs 1.1. With only the radiative loss of a perfect absorber with that gap, a film's efficiency would be 2.9%.", "The remaining notes are on the crystal's structure and ground state.", "The crystal's relaxation began in space group I-4 with 12 atoms in the primitive cell, and didn't keep that symmetry.", "Without a U, the gap in r²SCAN of a compound with moments on an open d shell can be several times too narrow."]}, "run_times": {"this_property": ["HSE06 single point with band energies (24 atoms, 30 k-points, bands at 8 k-points, spin-polarised): 7.5 min on 16 vCPUs (Intel Xeon).", "r²SCAN single point with independent-particle optics, 2 runs (24 atoms, 144 k-points, spin-polarised): 87 s (1 k-point for the optics, 91 empty bands) and 29 min (123 empty bands, k·p interpolation between the k-points) on 16 vCPUs (Intel Xeon).", "Together these used 10 vCPU-hours."]}}